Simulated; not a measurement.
{"formula": "La2Ga4O9", "space_group": "Pbam", "property": "lattice thermal conductivity", "of": {"temperature_K": 300}, "method": {"name": "harmonic phonons by finite displacements in r²SCAN", "program": "Our DFT code for the forces and phonopy 4.13 for the interpolation, with our own scripts for the force constants and sums", "known_error": "In our tests of r²SCAN, 11 of 136 crystals with a measured structure had an imaginary mode, and in 7 crystals whose lowest mode was at 20i to 73i cm⁻¹, VASP's lay within 9 cm⁻¹ of it."}, "notes": ["The remaining notes are on the crystal's structure and ground state.", "The gap in r²SCAN is typically 20 to 30% too narrow, by our tests."], "caution": "Some of these results are doubtful; see the notes after them.", "values": {"conductivity_W_per_m_K": null}, "structure": {"cell": {"a": 7.746, "b": 8.692, "c": 5.875}, "sites": [["La", "4g", 0.152, 0.318, 0], ["Ga", "4e", 0, 0, 0.256], ["Ga", "4h", 0.1404, 0.6656, 0.5], ["O", "2d", 0, 0.5, 0.5], ["O", "4g", 0.1615, 0.0493, 0], ["O", "4h", 0.1449, 0.0744, 0.5], ["O", "8i", 0.1021, 0.7796, 0.24]], "relaxed_in": "r²SCAN", "starting_structure": "a calculated one from the Alexandria database"}, "ground_state": {"method": "r²SCAN", "program": "our DFT code", "energy_above_hull_meV_per_atom": 93, "magnetic_order": "none"}, "notes_on_the_results": {"notes": ["No conductivity was calculated, since the Boltzmann equation needs every phonon to be real.", "There are imaginary modes at 8 of the 8 wavevectors that were calculated. The lowest calculated mode is 165i cm⁻¹ at Γ. It has 88% of its kinetic energy on O, and moves the atoms mostly along c. O moves furthest. So the crystal would distort at 0 K, unless zero-point motion prevents it. Heat can make such a structure stable, which harmonic phonons can't show."]}, "run_times": {"this_property": ["Our DFT code, r²SCAN single point (30 atoms, 64 k-points): 40 s on 4 vCPUs (AMD EPYC).", "Our DFT code, r²SCAN single point, 121 runs: from 22 s (30 atoms, 64 k-points) to 68 s (60 atoms, 32 k-points) on 16 vCPUs (AMD EPYC), summing to 90 min.", "Our DFT code, r²SCAN DFPT permittivity and Born charges with their ground state (30 atoms, 24 k-points, further k-points of its own for the field's response): 38 s on 16 vCPUs (AMD EPYC).", "phonopy, phonon spectrum and thermal properties from given force constants (30 atoms): 7 s on 4 vCPUs (AMD EPYC).", "phonopy, phonon density of states from given force constants (30 atoms): 3 s on 4 vCPUs (AMD EPYC).", "Together these used 24 vCPU-hours."]}}